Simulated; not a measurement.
{"material": "amorphous Zr₀.₈Sc₀.₂O₁.₉ on GaN", "family": "amorphous insulators on GaN and silicon carbide", "design": {"channel": "GaN", "host": "Zr", "guest": "Sc", "share": 0.2, "nitrogen": 0}, "what": "one cell of amorphous Zr₀.₈Sc₀.₂O₁.₉", "formula": "Sc6Zr24O57", "method": "Quenched from the melt with the learned potential PET-MAD, which also gave the vibrations, and relaxed with its cell in r²SCAN (our DFT code). The gap with vibrations is from one snapshot, so its difference from the gap at rest is noisy. A gap is at Γ. It passes over one filled level for every 20 anions, and up to as many empty ones that are spread over fewer than ten atoms. The optical permittivity is from r²SCAN in VASP.", "check_against_measurements": {"summary": "Barriers for holes were compared with 18 photoemission values from three groups, mostly of simple oxides on GaN. A change of insulator within one group's values was 0.63 eV off, against 1.03 eV for predicting no change, but among the metal oxides alone it was hardly better than predicting no change. Barriers for electrons failed the same check (1.6 eV off, no better than no change), and oxynitrides, the interface's own dipole and the other properties are unchecked.", "properties": {"barrier for holes": {"bar": "missed, with an error in a change of 0.63 eV, where 0.5 was allowed and predicting no change gives 1.03", "least_change_taken_as_resolved": "0.65 eV"}}, "failed": {"barrier for electrons": "an error in a change of 1.63 eV, against a bar of 0.50 and 1.60 for predicting no change"}}, "known_limit": "Against 12 measured cases on GaN and SiC, ten of this method's conduction edges were within about 0.8 eV, as often high as low. MgO's was about 3 eV too low, and that of an oxide of Al and Ti 1.5 eV too high. So a change in the barrier for electrons between insulators was no better than predicting none.", "caveats": ["By our own rule, a cell is partly crystallised if its cations' strongest Bragg peak is over half a perfect crystal's. Glassy ones have 0.15 to 0.4 of it, and some lie between.", "The hybrid's gaps of these glasses can miss those of real films by about 2 eV either way. Silica's is 9.9 eV against a measured 8.9 (Afanas'ev and Stesmans, 2000), and MgO's barriers on GaN are 2.3 eV for holes and 0.1 for electrons, against a measured 1.2 and 2.8 (Supardan and colleagues, 2019)."], "quench_ps": 14.1, "partly_crystallised": false, "density_g_cm3": 4.857, "optical_permittivity_zz": 4.389, "gap_ev": {"r2scan": 4.39, "hse06": 5.511, "dielectric_dependent_pbe0": 6.063, "dielectric_dependent_pbe0_with_vibrations": 5.866}, "cations": {"Sc": {"anions_around": 6.167, "median_bond_angstrom": 2.122}, "Zr": {"anions_around": 6.5, "median_bond_angstrom": 2.132}}, "largest_force_left_ev_angstrom": 0.023, "structure_from_learned_potential": {"lattice_angstrom": [[10.51, 0.0, 0.0], [0.0, 10.51, 0.0], [0.0, 0.0, 10.51]], "sites_fractional": [["O", 0.9333, 0.8903, 0.8201], ["O", 0.0552, 0.2184, 0.3132], ["O", 0.7791, 0.4487, 0.941], ["Zr", 0.0174, 0.481, 0.6001], ["O", 0.6008, 0.0618, 0.5639], ["Zr", 0.4373, 0.4355, 0.1876], ["O", 0.8638, 0.4396, 0.4571], ["O", 0.6138, 0.5872, 0.7583], ["O", 0.0504, 0.3618, 0.9867], ["Zr", 0.2726, 0.246, 0.6683], ["O", 0.4073, 0.3468, 0.3699], ["O", 0.4244, 0.6548, 0.533], ["O", 0.4689, 0.8118, 0.8916], ["Zr", 0.6756, 0.2046, 0.1676], ["O", 0.7167, 0.6384, 0.1573], ["Zr", 0.3543, 0.7297, 0.0301], ["O", 0.1151, 0.8712, 0.5669], ["O", 0.6855, 0.9991, 0.8505], ["Zr", 0.275, 0.9606, 0.5155], ["Zr", 0.905, 0.332, 0.8554], ["O", 0.7311, 0.7585, 0.932], ["O", 0.8274, 0.2125, 0.0213], ["O", 0.1732, 0.0826, 0.6536], ["O", 0.3196, 0.3913, 0.0433], ["O", 0.3142, 0.6263, 0.8424], ["Zr", 0.8129, 0.8116, 0.2102], ["O", 0.4665, 0.0412, 0.025], ["Sc", 0.7589, 0.9832, 0.4621], ["O", 0.7272, 0.1601, 0.3798], ["O", 0.5419, 0.2904, 0.0496], ["O", 0.5944, 0.3506, 0.5661], ["Zr", 0.2006, 0.4778, 0.9153], ["O", 0.1106, 0.5893, 0.4683], ["Zr", 0.4489, 0.7074, 0.7175], ["O", 0.6765, 0.8494, 0.3493], ["O", 0.9026, 0.6689, 0.3166], ["O", 0.9499, 0.1391, 0.8188], ["O", 0.841, 0.3753, 0.6819], ["Zr", 0.9894, 0.2694, 0.1366], ["O", 0.1926, 0.6132, 0.0679], ["O", 0.9211, 0.9243, 0.3353], ["Zr", 0.5371, 0.0029, 0.728], ["Zr", 0.5442, 0.2146, 0.4475], ["Zr", 0.7892, 0.7761, 0.7392], ["O", 0.1284, 0.7729, 0.3022], ["O", 0.0679, 0.3039, 0.5528], ["O", 0.6166, 0.8183, 0.6679], ["Sc", 0.9976, 0.7746, 0.4517], ["Zr", 0.9965, 0.0054, 0.6753], ["O", 0.8639, 0.8715, 0.5837], ["Zr", 0.705, 0.497, 0.5989], ["Zr", 0.9119, 0.2497, 0.4357], ["Sc", 0.089, 0.9333, 0.2016], ["O", 0.8342, 0.3001, 0.2462], ["O", 0.9496, 0.8548, 0.0844], ["Zr", 0.5238, 0.7287, 0.3684], ["O", 0.2772, 0.4274, 0.6148], ["Sc", 0.3084, 0.5127, 0.4522], ["Zr", 0.8871, 0.0162, 0.9718], ["O", 0.4125, 0.8864, 0.3908], ["Zr", 0.6611, 0.5857, 0.9686], ["Sc", 0.2476, 0.2297, 0.3284], ["Zr", 0.1018, 0.5888, 0.2445], ["Zr", 0.7869, 0.502, 0.2815], ["O", 0.4868, 0.5751, 0.0458], ["O", 0.8907, 0.1053, 0.5544], ["O", 0.5212, 0.1241, 0.2674], ["Zr", 0.3833, 0.212, 0.9767], ["O", 0.356, 0.1522, 0.5041], ["Zr", 0.3871, 0.9877, 0.2086], ["O", 0.0307, 0.0853, 0.0834], ["O", 0.622, 0.3892, 0.2485], ["O", 0.2129, 0.4359, 0.2863], ["O", 0.4939, 0.8194, 0.1547], ["Sc", 0.5999, 0.908, 0.0016], ["O", 0.4274, 0.1565, 0.7765], ["O", 0.2553, 0.8837, 0.0991], ["O", 0.05, 0.4768, 0.7863], ["O", 0.2972, 0.1723, 0.1518], ["O", 0.2461, 0.295, 0.8481], ["O", 0.6632, 0.5907, 0.4305], ["O", 0.9623, 0.4783, 0.1858], ["O", 0.8668, 0.6266, 0.6432], ["O", 0.4048, 0.6017, 0.2847], ["O", 0.7379, 0.994, 0.1151], ["O", 0.2231, 0.0255, 0.33], ["O", 0.3822, 0.891, 0.6646]]}, "structure_after_r2scan": {"lattice_angstrom": [[10.459, 0.236, 0.124], [0.236, 10.545, -0.148], [0.124, -0.148, 10.458]], "sites_fractional": [["O", 0.9417, 0.8906, 0.819], ["O", 0.0497, 0.219, 0.3107], ["O", 0.7688, 0.4457, 0.9361], ["Zr", 0.0289, 0.4803, 0.6004], ["O", 0.6036, 0.0619, 0.5621], ["Zr", 0.4271, 0.4289, 0.1899], ["O", 0.8756, 0.45, 0.4529], ["O", 0.6081, 0.5807, 0.758], ["O", 0.0483, 0.3557, 0.9816], ["Zr", 0.2615, 0.2519, 0.6618], ["O", 0.4032, 0.3512, 0.3852], ["O", 0.4229, 0.6569, 0.5338], ["O", 0.4821, 0.7852, 0.905], ["Zr", 0.6766, 0.2065, 0.1701], ["O", 0.7096, 0.6392, 0.1607], ["Zr", 0.3521, 0.7222, 0.0374], ["O", 0.1189, 0.8736, 0.5596], ["O", 0.6883, 0.9859, 0.8448], ["Zr", 0.278, 0.9634, 0.5197], ["Zr", 0.9061, 0.3333, 0.8524], ["O", 0.7408, 0.754, 0.9376], ["O", 0.8274, 0.2122, 0.0258], ["O", 0.1728, 0.0853, 0.6599], ["O", 0.3179, 0.394, 0.0346], ["O", 0.3109, 0.6291, 0.8459], ["Zr", 0.8129, 0.8079, 0.2029], ["O", 0.4559, 0.0334, 0.017], ["Sc", 0.7648, 0.9845, 0.4568], ["O", 0.7297, 0.16, 0.3767], ["O", 0.5365, 0.2787, 0.0527], ["O", 0.6143, 0.3515, 0.5583], ["Zr", 0.1967, 0.4814, 0.9096], ["O", 0.1092, 0.5939, 0.4654], ["Zr", 0.447, 0.7086, 0.7196], ["O", 0.6791, 0.8494, 0.3486], ["O", 0.9037, 0.6697, 0.3111], ["O", 0.945, 0.1392, 0.8183], ["O", 0.8574, 0.3691, 0.6675], ["Zr", 0.989, 0.2683, 0.134], ["O", 0.187, 0.6127, 0.068], ["O", 0.9193, 0.923, 0.3315], ["Zr", 0.5389, 0.0034, 0.7244], ["Zr", 0.5443, 0.2162, 0.4497], ["Zr", 0.7929, 0.7846, 0.7444], ["O", 0.1278, 0.7694, 0.2973], ["O", 0.0859, 0.2992, 0.5398], ["O", 0.6163, 0.8115, 0.6716], ["Sc", 0.9989, 0.7749, 0.4498], ["Zr", 0.9974, 0.0064, 0.6741], ["O", 0.8644, 0.874, 0.5844], ["Zr", 0.7135, 0.501, 0.5984], ["Zr", 0.9062, 0.2548, 0.4395], ["Sc", 0.0872, 0.9337, 0.2053], ["O", 0.8317, 0.3041, 0.251], ["O", 0.9551, 0.854, 0.0831], ["Zr", 0.5278, 0.7285, 0.3593], ["O", 0.2519, 0.4439, 0.6243], ["Sc", 0.308, 0.522, 0.4575], ["Zr", 0.8911, 0.0148, 0.9743], ["O", 0.4161, 0.8874, 0.3933], ["Zr", 0.6518, 0.5902, 0.964], ["Sc", 0.2389, 0.2358, 0.3398], ["Zr", 0.0978, 0.5855, 0.2434], ["Zr", 0.7846, 0.5035, 0.2801], ["O", 0.4843, 0.5656, 0.0529], ["O", 0.8977, 0.1051, 0.5485], ["O", 0.5222, 0.1221, 0.2694], ["Zr", 0.3784, 0.211, 0.9734], ["O", 0.357, 0.1532, 0.5068], ["Zr", 0.3864, 0.9914, 0.2112], ["O", 0.0352, 0.0811, 0.08], ["O", 0.6156, 0.3902, 0.2491], ["O", 0.2184, 0.4346, 0.282], ["O", 0.4974, 0.8193, 0.1589], ["Sc", 0.5994, 0.9051, 0.0013], ["O", 0.4297, 0.1612, 0.7732], ["O", 0.2581, 0.8844, 0.1046], ["O", 0.04, 0.4806, 0.7911], ["O", 0.2971, 0.1815, 0.16], ["O", 0.2404, 0.2947, 0.8444], ["O", 0.6652, 0.5925, 0.4318], ["O", 0.9622, 0.4739, 0.182], ["O", 0.8686, 0.6271, 0.6501], ["O", 0.4008, 0.6025, 0.2862], ["O", 0.7363, 0.9929, 0.1107], ["O", 0.2218, 0.028, 0.3358], ["O", 0.3818, 0.8954, 0.6759]]}, "run_times": ["r²SCAN and HSE06 on the channel's crystal in our DFT code (4 atoms): 11 s on 16 vCPUs (Intel Xeon).", "melt, quench and vibrations of the glass with PET-MAD, 6 runs (87 atoms): 1,671 to 1,768 s each on 4 vCPUs (AMD EPYC).", "r²SCAN relaxation of the glass in our DFT code, 6 runs (87 atoms): 64 to 250 s each on 16 vCPUs (AMD EPYC, Intel Xeon).", "levels of the glass in our DFT code, once with HSE06 and twice with dielectric-dependent PBE0, 6 runs (87 atoms): 143 to 413 s each on 16 vCPUs (AMD EPYC).", "melt and quench of the insulator on the channel with PET-MAD, 10 runs (293 atoms): 1,085 to 1,841 s each on 16 vCPUs (AMD EPYC, Intel Xeon).", "r²SCAN relaxation of the stack in our DFT code, 10 runs (383 atoms): 348 to 1,406 s each on 16 vCPUs (AMD EPYC, Intel Xeon)."]}